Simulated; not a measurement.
{"title": "The residual resistivity of amorphous Ti72Al18O10", "composition, at.%": {"Ti": 72.1, "Al": 17.9, "O": 10.0}, "series": ["The residual resistivity of amorphous Ti–Al–O with Ti:Al about 4:1", "The residual resistivity of amorphous Ti–Al–O with about 10 at.% O"], "method": "The Kubo–Greenwood formula, summed by our own script on the levels and velocities of plane-wave PAW DFT in VASP 6.6.1, in r²SCAN, PBEsol and LDA, all on structures that PBEsol relaxed at 520 eV on 2×2×2 k-points. Each method has one self-consistent run on each cell, on 8 other inequivalent k-points, at 400 eV, with a Gaussian smearing of 0.1 eV and the PBE PAW datasets O, Al and Ti_pv. The runs have no spin, and no moments were tried. A periodic cell conducts perfectly by itself, so each one's conductivity, as a mean over directions, was summed with an added scattering rate η of 0.1 to 0.5 eV (a Lorentzian's half width), and fitted to 1/(ρ + aη) + cη. The result is the cells' mean ρ, and the extrapolation is our own. The atoms are at rest, so it leaves out phonons, as well as grain boundaries, surfaces, spin–orbit coupling and localisation beyond the cell.", "structures found by": "Three glasses of 140 atoms in a cube were quenched on the learned potential PET-MAD-XS, which has no spin, with every mass set to 40 u. Each random packing was held at 3200 K for 4 ps, cooled to 960 K at a fixed volume, in 5 or 20 ps, and then further at zero pressure. The learned potential PET-MAD relaxed its atoms, and PBEsol then relaxed those and its volume. That is a far faster quench than any real one, and a deposited film may be less dense, differently ordered, partly crystalline or of several phases.", "our tests": "We haven't tested the size of the glass's cell, or the speed of its quench.", "lab check": "This method missed its lab check on glasses. r²SCAN (or PBEsol, for one with moments) was off by a factor of 1.5 on average, where our limit for passing is 1.35, against the measured resistivities of 14 amorphous alloys of transition metals with Si, Al or N. It was too low for 12 of them, and sevenfold too low for the richest in Si. It also put two of Ti with Si in the wrong order, among three pairs that differ only in composition. All were of two elements, only one had N, and none had Cu, Ru, Rh, Ir, B, C, O or two transition metals.", "results": {"r²SCAN": {"the residual resistivity, in µΩ·cm": 210, "the same from each cell alone, µΩ·cm": [208, 225, 197], "the same from η of 0.2 to 0.6 eV, µΩ·cm": 206, "states at the Fermi level, per eV and atom": 0.91}, "PBEsol": {"the residual resistivity, in µΩ·cm": 190, "the same from each cell alone, µΩ·cm": [188, 201, 180], "the same from η of 0.2 to 0.6 eV, µΩ·cm": 187, "states at the Fermi level, per eV and atom": 1.0}, "LDA": {"the residual resistivity, in µΩ·cm": 185, "the same from each cell alone, µΩ·cm": [182, 195, 176], "the same from η of 0.2 to 0.6 eV, µΩ·cm": 182, "states at the Fermi level, per eV and atom": 1.1}}, "the methods' range, as % of their mean": 13, "the relaxed cells, in PBEsol": {"density, g/cm³": 4.41, "shortest and typical distance from an atom of the first element to the nearest of the second, Å": {"O–O": [2.44, 2.83], "O–Al": [2.02, 3.37], "O–Ti": [1.89, 2.0], "Al–Al": [2.44, 2.74], "Al–Ti": [2.51, 2.66], "Ti–Ti": [2.44, 2.66]}}, "the first cell": {"vectors, Å": [[12.913, 0.0, 0.0], [0.0, 12.913, 0.0], [0.0, 0.0, 12.913]], "atoms, Å": [["O", 6.73, 2.77, 3.77], ["O", 12.46, 1.03, 10.76], ["O", 2.56, 10.16, 12.41], ["O", 6.88, 0.73, 11.54], ["O", 4.96, 11.01, 0.01], ["O", 9.56, 3.38, 9.77], ["O", 1.28, 12.45, 1.12], ["O", 6.03, 10.73, 10.51], ["O", 7.54, 8.58, 11.21], ["O", 2.75, 4.87, 9.62], ["O", 7.96, 12.58, 1.24], ["O", 5.71, 12.26, 2.46], ["O", 8.52, 9.55, 3.53], ["O", 6.91, 0.67, 5.88], ["Al", 2.65, 9.59, 3.01], ["Al", 3.68, 11.41, 6.44], ["Al", 12.39, 6.53, 2.34], ["Al", 11.31, 4.79, 0.64], ["Al", 4.79, 7.46, 11.29], ["Al", 1.21, 5.47, 6.38], ["Al", 12.4, 6.8, 8.02], ["Al", 2.59, 12.24, 10.49], ["Al", 9.58, 4.05, 5.41], ["Al", 10.1, 11.01, 9.78], ["Al", 10.08, 10.34, 2.52], ["Al", 12.6, 5.2, 11.15], ["Al", 11.31, 1.26, 6.77], ["Al", 11.28, 11.84, 0.84], ["Al", 12.07, 7.87, 10.59], ["Al", 3.21, 5.98, 12.82], ["Al", 8.18, 6.6, 4.8], ["Al", 4.46, 5.28, 2.47], ["Al", 6.35, 3.12, 8.84], ["Al", 5.77, 6.86, 6.09], ["Al", 8.61, 6.88, 9.31], ["Al", 4.02, 8.28, 8.95], ["Al", 5.5, 7.56, 0.9], ["Al", 0.75, 1.93, 7.6], ["Al", 5.84, 5.0, 0.11], ["Ti", 6.17, 2.91, 1.78], ["Ti", 10.84, 1.86, 4.19], ["Ti", 11.07, 11.38, 7.08], ["Ti", 2.11, 3.95, 11.42], ["Ti", 9.44, 0.15, 2.6], ["Ti", 2.02, 12.29, 3.03], ["Ti", 3.53, 2.97, 8.99], ["Ti", 0.16, 3.26, 5.24], ["Ti", 4.63, 11.3, 3.93], ["Ti", 10.05, 6.25, 11.55], ["Ti", 0.85, 12.03, 7.16], ["Ti", 9.72, 6.98, 1.12], ["Ti", 4.63, 2.98, 4.2], ["Ti", 7.48, 11.3, 2.82], ["Ti", 12.76, 9.68, 8.57], ["Ti", 11.91, 5.9, 4.93], ["Ti", 7.28, 2.63, 5.73], ["Ti", 5.6, 9.39, 7.17], ["Ti", 11.33, 8.93, 0.61], ["Ti", 12.67, 9.2, 3.06], ["Ti", 1.77, 8.1, 7.39], ["Ti", 10.2, 7.92, 3.73], ["Ti", 7.84, 8.85, 1.77], ["Ti", 6.4, 11.65, 5.86], ["Ti", 12.65, 0.62, 2.42], ["Ti", 11.66, 4.19, 7.17], ["Ti", 1.11, 4.52, 0.91], ["Ti", 2.21, 7.1, 2.24], ["Ti", 7.64, 11.99, 10.59], ["Ti", 6.76, 9.04, 9.52], ["Ti", 9.58, 0.28, 8.56], ["Ti", 7.78, 5.17, 7.19], ["Ti", 3.42, 5.79, 7.9], ["Ti", 8.15, 10.85, 7.76], ["Ti", 5.37, 11.46, 8.73], ["Ti", 3.58, 5.71, 5.02], ["Ti", 8.62, 2.8, 2.95], ["Ti", 9.95, 5.18, 3.05], ["Ti", 6.02, 6.28, 8.88], ["Ti", 10.75, 2.03, 1.16], ["Ti", 0.65, 7.3, 12.81], ["Ti", 7.5, 6.84, 12.07], ["Ti", 5.03, 1.39, 6.75], ["Ti", 6.43, 0.75, 3.85], ["Ti", 7.17, 0.51, 7.99], ["Ti", 1.37, 1.67, 10.11], ["Ti", 2.06, 6.76, 10.29], ["Ti", 8.95, 0.11, 5.62], ["Ti", 1.64, 4.91, 3.5], ["Ti", 11.56, 11.77, 4.36], ["Ti", 7.38, 6.21, 2.22], ["Ti", 8.47, 4.29, 0.52], ["Ti", 8.1, 8.22, 7.03], ["Ti", 12.63, 2.6, 12.1], ["Ti", 0.41, 12.73, 12.18], ["Ti", 0.53, 0.67, 5.03], ["Ti", 4.18, 10.21, 11.09], ["Ti", 11.83, 8.89, 5.97], ["Ti", 6.52, 9.78, 12.34], ["Ti", 10.33, 8.68, 8.47], ["Ti", 10.59, 5.07, 9.23], ["Ti", 2.56, 10.45, 8.55], ["Ti", 10.17, 3.35, 11.67], ["Ti", 4.58, 4.83, 10.58], ["Ti", 1.4, 9.57, 10.94], ["Ti", 6.51, 4.77, 4.2], ["Ti", 6.06, 2.62, 11.87], ["Ti", 1.27, 10.33, 5.26], ["Ti", 9.39, 10.25, 5.25], ["Ti", 3.67, 8.78, 5.53], ["Ti", 9.38, 8.98, 11.43], ["Ti", 11.9, 10.46, 11.56], ["Ti", 3.15, 11.91, 0.33], ["Ti", 8.28, 1.42, 0.31], ["Ti", 5.25, 10.11, 1.84], ["Ti", 6.1, 12.62, 0.33], ["Ti", 1.31, 7.68, 4.68], ["Ti", 0.93, 4.32, 8.86], ["Ti", 2.77, 3.18, 6.24], ["Ti", 3.66, 3.43, 0.83], ["Ti", 4.27, 0.84, 2.06], ["Ti", 2.15, 2.33, 3.25], ["Ti", 8.81, 11.12, 0.2], ["Ti", 3.27, 0.7, 5.01], ["Ti", 8.37, 1.77, 10.38], ["Ti", 11.4, 2.27, 9.49], ["Ti", 12.43, 3.49, 2.76], ["Ti", 10.6, 0.36, 11.44], ["Ti", 9.16, 2.89, 7.88], ["Ti", 3.1, 8.6, 0.42], ["Ti", 0.87, 10.41, 0.82], ["Ti", 1.71, 1.6, 0.79], ["Ti", 6.84, 9.11, 4.59], ["Ti", 3.01, 0.47, 8.11], ["Ti", 4.86, 7.72, 3.43], ["Ti", 3.53, 1.53, 11.82], ["Ti", 5.28, 0.79, 10.1], ["Ti", 10.09, 6.53, 6.63], ["Ti", 7.93, 4.57, 10.45], ["Ti", 12.73, 12.26, 9.52], ["Ti", 5.2, 4.28, 6.67]]}, "notes_on_the_results": {"doubts": ["A glass began to crystallise in its first quench, and was cooled again faster."]}, "run_times": ["melting and quenching, on the learned potential PET-MAD-XS, 3 runs (140 atoms): 1,080 to 1,299 s each on 4 vCPUs (Intel Xeon).", "relaxations with the learned potential PET-MAD, and not DFT, 3 runs (140 atoms): 29 to 68 s each on 4 vCPUs (AMD EPYC).", "PBEsol relaxation, in VASP, 4 runs (140 atoms): 677 to 5,880 s each on 32 vCPUs (AMD EPYC, Intel Xeon).", "r²SCAN single point with optical matrix elements, in VASP, 3 runs (140 atoms): 1,530 to 3,583 s each on 32 vCPUs (AMD EPYC, Intel Xeon).", "PBEsol single point with optical matrix elements, in VASP, 3 runs (140 atoms): 1,041 to 1,767 s each on 32 vCPUs (AMD EPYC, Intel Xeon).", "LDA single point with optical matrix elements, in VASP, 3 runs (140 atoms): 1,518 to 1,971 s each on 32 vCPUs (AMD EPYC)."]}